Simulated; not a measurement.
{"series": "Loss of CO from M(vtms)(CO)5 as a neutral molecule, in the gas", "what_changes": "the central atom, M", "about": "These values are gathered from the members' own records, and the series may have further members that aren't given here. A pair of members is compared in the methods that have both. The methods disagree on it if two put it in opposite orders, each by more than any stated margin, and it's otherwise too close to tell if one is within that margin. Signs are counted likewise. A percentage is null where the mean size is within the margin. Agreement between methods doesn't show that they're right.", "quantities": [{"quantity": "the reaction's enthalpy at 298 K, in kJ/mol", "methods_and_checks": ["Single points, in Gaussian bases, on PBE0-D3(BJ) structures, with shared vibrational and spin–orbit terms. CCSD(T) is in a triple-zeta basis, with MP2's correction to quadruple zeta. A member may never have been made. The check that follows covers only the members that are marked as within it. On 25 measured binding enthalpies of neutral ligands (mostly CO on transition metals, and amines and ethers on group 13), ωB97M-V is off by a mean of 13 kJ/mol (12%), and misses the marks that were set beforehand."]}, {"quantity": "the length of the bond that breaks, in Å", "methods_and_checks": ["Relaxed in PBE0-D3(BJ), in the DFT code. On 33 measured gas-phase bond lengths, PBE0-D3(BJ) is off by a mean of 0.009 Å (0.5%), and passes the marks that were set beforehand."], "members": [{"member": "Cr(vtms)(CO)5", "PBE0-D3(BJ)": 1.886}, {"member": "Mo(vtms)(CO)5", "PBE0-D3(BJ)": 2.045}, {"member": "W(vtms)(CO)5", "PBE0-D3(BJ)": 2.042}]}]}